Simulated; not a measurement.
{"formula": "AgGaO2", "space_group": "R-3m", "property": "the elastic constants, and the bulk, shear and Young's moduli", "method": {"name": "small strains, starting from the crystal as relaxed in r²SCAN+D3", "program": "our DFT code", "run_in": "r²SCAN+D3", "as_run": ["Our DFT code strained the relaxed crystal, in r²SCAN+D3."], "in_general": "The cell is strained slightly along each independent direction, its atoms are relaxed, and the elastic constants are read from the stresses, in the ground state's own method and magnetic order. The moduli are Hill's means for a dense polycrystal at 0 K. They say how a perfect crystal gives at first, and nothing of when it yields or breaks. Our DFT code, VASP or ABINIT gives the forces and stresses, and our own scripts fit the constants to them. Outside our DFT code they also relax the atoms, and they correct VASP's stress for its cutoff."}, "notes": ["Our DFT code strained the relaxed crystal, in r²SCAN+D3."], "caution": "Some of these results are doubtful; see the notes after them.", "values": {"bulk_modulus_in_GPa": 165, "shear_modulus_in_GPa": 49, "Young's_modulus_in_GPa": 133}, "structure": {"cell": {"a": 2.971, "c": 18.585}, "sites": [["Ag", "3a", 0, 0, 0], ["Ga", "3b", 0, 0, 0.5], ["O", "6c", 0, 0, 0.1127]], "relaxed_in": "r²SCAN+D3", "starting_structure": "a calculated one from the Open Quantum Materials Database"}, "notes_on_the_results": {"notes": ["Elastic constants in GPa (atoms relaxed under strains of about 1%, x along a and y in the plane of a and b): C₁₁ = 267, C₁₂ = 96.1, C₁₃ = 82.2, C₃₃ = 463, C₄₄ = 12.5, C₁₄ = 2.4.", "A polycrystal, by Hill's mean: bulk modulus 165 GPa, shear modulus 48.7 GPa, Young's modulus 133 GPa, Poisson's ratio 0.37. The crystal is so anisotropic that the mean is only a rough guide, since Reuss's and Voigt's bounds put the shear modulus between 26.1 and 71.2 GPa."]}, "run_times": {"this_calculation": ["Our DFT code, r²SCAN+D3 relaxation in a fixed cell for the elastic constants, 4 runs (4 atoms, 400 k-points, 3 steps): 8 to 11 s each on 4 vCPUs, summing to 40 s."]}}